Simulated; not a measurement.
{"material": "amorphous Si₀.₆Zr₀.₄O₁.₇₁N₀.₁₉ on GaN", "family": "amorphous insulators on GaN and silicon carbide", "design": {"channel": "GaN", "host": "Si", "guest": "Zr", "share": 0.4, "nitrogen": 0.1}, "what": "one cell of amorphous Si₀.₆Zr₀.₄O₁.₇₁N₀.₁₉", "formula": "Zr15N8O64Si23", "method": "Quenched from the melt with the learned potential PET-MAD, which also gave the vibrations, and relaxed with its cell in r²SCAN (our DFT code). The gap with vibrations is from one snapshot, so its difference from the gap at rest is noisy. A gap is at Γ. It passes over one filled level for every 20 anions, and up to as many empty ones that are spread over fewer than ten atoms. The optical permittivity is from r²SCAN in VASP.", "check_against_measurements": {"summary": "Barriers for holes were compared with 18 photoemission values from three groups, mostly of simple oxides on GaN. A change of insulator within one group's values was 0.63 eV off, against 1.03 eV for predicting no change, but among the metal oxides alone it was hardly better than predicting no change. Barriers for electrons failed the same check (1.6 eV off, no better than no change), and oxynitrides, the interface's own dipole and the other properties are unchecked.", "properties": {"barrier for holes": {"bar": "missed, with an error in a change of 0.63 eV, where 0.5 was allowed and predicting no change gives 1.03", "least_change_taken_as_resolved": "0.65 eV"}}, "failed": {"barrier for electrons": "an error in a change of 1.63 eV, against a bar of 0.50 and 1.60 for predicting no change"}}, "known_limit": "Against 12 measured cases on GaN and SiC, ten of this method's conduction edges were within about 0.8 eV, as often high as low. MgO's was about 3 eV too low, and that of an oxide of Al and Ti 1.5 eV too high. So a change in the barrier for electrons between insulators was no better than predicting none.", "caveats": ["By our own rule, a cell is partly crystallised if its cations' strongest Bragg peak is over half a perfect crystal's. Glassy ones have 0.15 to 0.4 of it, and some lie between.", "The hybrid's gaps of these glasses can miss those of real films by about 2 eV either way. Silica's is 9.9 eV against a measured 8.9 (Afanas'ev and Stesmans, 2000), and MgO's barriers on GaN are 2.3 eV for holes and 0.1 for electrons, against a measured 1.2 and 2.8 (Supardan and colleagues, 2019)."], "quench_ps": 14.1, "partly_crystallised": false, "density_g_cm3": 3.389, "optical_permittivity_zz": 3.066, "gap_ev": {"r2scan": 4.326, "hse06": 5.312, "dielectric_dependent_pbe0": 6.769, "dielectric_dependent_pbe0_with_vibrations": 6.431}, "cations": {"Si": {"anions_around": 4.087, "median_bond_angstrom": 1.634}, "Zr": {"anions_around": 5.8, "median_bond_angstrom": 2.106}}, "largest_force_left_ev_angstrom": 0.017, "structure_from_learned_potential": {"lattice_angstrom": [[11.57, 0.0, 0.0], [0.0, 11.57, 0.0], [0.0, 0.0, 11.57]], "sites_fractional": [["O", 0.735, 0.9732, 0.2702], ["O", 0.4126, 0.6934, 0.0647], ["O", 0.172, 0.447, 0.8], ["O", 0.3392, 0.0238, 0.424], ["O", 0.811, 0.5661, 0.8472], ["Si", 0.7383, 0.0571, 0.9831], ["O", 0.9636, 0.5131, 0.9858], ["O", 0.7267, 0.8884, 0.7709], ["O", 0.3023, 0.593, 0.3107], ["Zr", 0.9899, 0.0569, 0.8397], ["N", 0.6096, 0.7588, 0.9351], ["Si", 0.8966, 0.6308, 0.9379], ["O", 0.2811, 0.8079, 0.2353], ["O", 0.4564, 0.5945, 0.8621], ["Si", 0.9306, 0.1126, 0.5728], ["O", 0.2515, 0.8882, 0.8644], ["Si", 0.7504, 0.1081, 0.2404], ["Zr", 0.7582, 0.3499, 0.5642], ["Si", 0.1367, 0.8176, 0.2406], ["Si", 0.112, 0.7042, 0.6264], ["Si", 0.61, 0.8149, 0.7965], ["O", 0.1237, 0.1421, 0.2931], ["O", 0.0183, 0.3169, 0.8654], ["Si", 0.714, 0.7923, 0.0347], ["O", 0.7823, 0.285, 0.7471], ["O", 0.9339, 0.8745, 0.4054], ["O", 0.4574, 0.5126, 0.6549], ["O", 0.8698, 0.2239, 0.5172], ["O", 0.1644, 0.489, 0.1471], ["O", 0.0205, 0.1229, 0.0896], ["O", 0.0275, 0.3219, 0.1939], ["Si", 0.5133, 0.652, 0.9781], ["O", 0.1477, 0.6535, 0.4888], ["O", 0.5081, 0.9109, 0.7833], ["N", 0.7758, 0.5191, 0.6188], ["O", 0.1496, 0.7537, 0.09], ["Zr", 0.1272, 0.4339, 0.9691], ["Zr", 0.3125, 0.5482, 0.7634], ["Zr", 0.4116, 0.3527, 0.5749], ["O", 0.0901, 0.3654, 0.585], ["O", 0.8225, 0.7033, 0.0321], ["O", 0.2221, 0.3455, 0.3262], ["O", 0.5865, 0.5573, 0.051], ["O", 0.3248, 0.3222, 0.7197], ["O", 0.6559, 0.174, 0.3178], ["Zr", 0.6191, 0.3926, 0.0542], ["O", 0.7787, 0.3449, 0.0134], ["Si", 0.8434, 0.7763, 0.4459], ["O", 0.6567, 0.7897, 0.1612], ["O", 0.9914, 0.7132, 0.8808], ["O", 0.7245, 0.7795, 0.376], ["N", 0.0728, 0.4727, 0.379], ["O", 0.5708, 0.3551, 0.2139], ["Zr", 0.2724, 0.6405, 0.1423], ["Si", 0.2591, 0.0203, 0.9013], ["N", 0.2108, 0.6861, 0.7295], ["Zr", 0.6175, 0.2597, 0.8005], ["Si", 0.1186, 0.4108, 0.2547], ["Si", 0.8316, 0.8943, 0.6783], ["O", 0.5162, 0.1394, 0.7224], ["O", 0.2257, 0.0401, 0.0431], ["O", 0.257, 0.2615, 0.5109], ["Si", 0.0537, 0.9123, 0.4695], ["Zr", 0.6161, 0.5414, 0.7221], ["O", 0.071, 0.6958, 0.2812], ["Zr", 0.2912, 0.1721, 0.3526], ["O", 0.4639, 0.2739, 0.411], ["N", 0.2894, 0.4816, 0.5184], ["O", 0.1697, 0.1066, 0.8292], ["Zr", 0.1533, 0.7527, 0.906], ["Si", 0.6569, 0.8581, 0.2829], ["O", 0.0486, 0.9384, 0.9614], ["O", 0.6696, 0.3717, 0.4204], ["Si", 0.0918, 0.0034, 0.0767], ["O", 0.9977, 0.6255, 0.6561], ["O", 0.001, 0.1555, 0.6892], ["O", 0.845, 0.1102, 0.9131], ["Si", 0.0127, 0.1826, 0.2185], ["Si", 0.8711, 0.6279, 0.5928], ["Zr", 0.3652, 0.8647, 0.3796], ["Si", 0.2911, 0.6099, 0.4484], ["Si", 0.1784, 0.3884, 0.4724], ["Si", 0.0394, 0.6128, 0.392], ["O", 0.9457, 0.9182, 0.7566], ["O", 0.1558, 0.8786, 0.3793], ["O", 0.6265, 0.0826, 0.897], ["O", 0.6329, 0.4268, 0.8549], ["Si", 0.5856, 0.2943, 0.3392], ["O", 0.5259, 0.8761, 0.3246], ["N", 0.9073, 0.6418, 0.4442], ["Zr", 0.1473, 0.2858, 0.7247], ["O", 0.3739, 0.1733, 0.2018], ["N", 0.3926, 0.0734, 0.9101], ["O", 0.3592, 0.7258, 0.4862], ["O", 0.5932, 0.342, 0.6411], ["Si", 0.5038, 0.0437, 0.8241], ["O", 0.0806, 0.8363, 0.5859], ["O", 0.8824, 0.1519, 0.2638], ["O", 0.6002, 0.7106, 0.7068], ["O", 0.0343, 0.0466, 0.5012], ["Zr", 0.3677, 0.2023, 0.0372], ["O", 0.2424, 0.3092, 0.0016], ["O", 0.0679, 0.9284, 0.1903], ["Zr", 0.8552, 0.3927, 0.8732], ["O", 0.5147, 0.2788, 0.9716], ["O", 0.2279, 0.5905, 0.9538], ["O", 0.7593, 0.9226, 0.0097], ["O", 0.8296, 0.0149, 0.6012], ["O", 0.7153, 0.1244, 0.1039], ["N", 0.8253, 0.7738, 0.5938]]}, "structure_after_r2scan": {"lattice_angstrom": [[11.365, -0.072, 0.137], [-0.072, 11.7, 0.148], [0.137, 0.148, 11.612]], "sites_fractional": [["O", 0.7364, 0.9691, 0.2727], ["O", 0.4192, 0.6811, 0.0716], ["O", 0.2081, 0.4399, 0.7975], ["O", 0.3311, 0.0249, 0.4233], ["O", 0.8034, 0.5784, 0.8499], ["Si", 0.7398, 0.0548, 0.9904], ["O", 0.9668, 0.5186, 0.973], ["O", 0.7291, 0.8876, 0.7759], ["O", 0.3002, 0.5967, 0.306], ["Zr", 0.986, 0.0543, 0.8315], ["N", 0.618, 0.7555, 0.9448], ["Si", 0.8952, 0.6356, 0.9373], ["O", 0.281, 0.8111, 0.2284], ["O", 0.4711, 0.5902, 0.8719], ["Si", 0.93, 0.1111, 0.5682], ["O", 0.2458, 0.9001, 0.8576], ["Si", 0.7477, 0.104, 0.2458], ["Zr", 0.7594, 0.3477, 0.5671], ["Si", 0.1343, 0.8204, 0.2333], ["Si", 0.1127, 0.7069, 0.6232], ["Si", 0.6123, 0.8109, 0.8062], ["O", 0.1218, 0.1424, 0.2906], ["O", 0.0216, 0.3345, 0.8508], ["Si", 0.7209, 0.7915, 0.0432], ["O", 0.7829, 0.2811, 0.7458], ["O", 0.9282, 0.8745, 0.4048], ["O", 0.4523, 0.5077, 0.6678], ["O", 0.8677, 0.2216, 0.5146], ["O", 0.1599, 0.4916, 0.14], ["O", 0.0139, 0.127, 0.0923], ["O", 0.022, 0.323, 0.1973], ["Si", 0.5257, 0.6441, 0.988], ["O", 0.1469, 0.6508, 0.4875], ["O", 0.5058, 0.9026, 0.8001], ["N", 0.7779, 0.5142, 0.6288], ["O", 0.1478, 0.7593, 0.0853], ["Zr", 0.1317, 0.4359, 0.9589], ["Zr", 0.3189, 0.5713, 0.7748], ["Zr", 0.4102, 0.3519, 0.5737], ["O", 0.0853, 0.3781, 0.5845], ["O", 0.8297, 0.7027, 0.0406], ["O", 0.2204, 0.3481, 0.3205], ["O", 0.5998, 0.5486, 0.0562], ["O", 0.3288, 0.2834, 0.7068], ["O", 0.6499, 0.1654, 0.3241], ["Zr", 0.6276, 0.3847, 0.0552], ["O", 0.7901, 0.346, 0.0077], ["Si", 0.8384, 0.7747, 0.4502], ["O", 0.661, 0.784, 0.1699], ["O", 0.986, 0.7243, 0.8756], ["O", 0.7153, 0.7781, 0.3866], ["N", 0.0716, 0.4762, 0.3742], ["O", 0.5782, 0.3481, 0.2163], ["Zr", 0.2675, 0.6428, 0.1416], ["Si", 0.2551, 0.0295, 0.8964], ["N", 0.211, 0.6979, 0.7268], ["Zr", 0.616, 0.2533, 0.8013], ["Si", 0.1156, 0.4127, 0.251], ["Si", 0.8329, 0.8914, 0.6782], ["O", 0.5395, 0.1224, 0.7217], ["O", 0.2207, 0.0456, 0.039], ["O", 0.2426, 0.264, 0.5084], ["Si", 0.0506, 0.9132, 0.4635], ["Zr", 0.615, 0.5417, 0.7297], ["O", 0.0693, 0.698, 0.279], ["Zr", 0.2872, 0.1745, 0.3536], ["O", 0.46, 0.2708, 0.4133], ["N", 0.2942, 0.4794, 0.5083], ["O", 0.1632, 0.1147, 0.8288], ["Zr", 0.1483, 0.7638, 0.9034], ["Si", 0.6555, 0.8552, 0.2871], ["O", 0.0411, 0.9449, 0.9613], ["O", 0.6705, 0.3637, 0.4238], ["Si", 0.0834, 0.0092, 0.0746], ["O", 0.9983, 0.6259, 0.6594], ["O", 0.0027, 0.1546, 0.6808], ["O", 0.8445, 0.1103, 0.9121], ["Si", 0.0096, 0.1845, 0.2199], ["Si", 0.8705, 0.6272, 0.5981], ["Zr", 0.3575, 0.8686, 0.3763], ["Si", 0.2925, 0.6094, 0.4436], ["Si", 0.1759, 0.3923, 0.4672], ["Si", 0.0375, 0.6138, 0.3911], ["O", 0.9514, 0.9163, 0.7497], ["O", 0.1528, 0.8802, 0.3708], ["O", 0.6232, 0.0747, 0.9117], ["O", 0.6442, 0.4218, 0.855], ["Si", 0.5867, 0.2881, 0.3427], ["O", 0.5212, 0.88, 0.321], ["N", 0.9046, 0.6428, 0.4487], ["Zr", 0.1494, 0.2857, 0.7132], ["O", 0.3738, 0.1718, 0.2015], ["N", 0.3913, 0.0809, 0.904], ["O", 0.3595, 0.7253, 0.4793], ["O", 0.5904, 0.3393, 0.645], ["Si", 0.5084, 0.0362, 0.8297], ["O", 0.0808, 0.8358, 0.5777], ["O", 0.8791, 0.1511, 0.2716], ["O", 0.5996, 0.7102, 0.7161], ["O", 0.0337, 0.0456, 0.4949], ["Zr", 0.3637, 0.2012, 0.0377], ["O", 0.2392, 0.3112, 0.008], ["O", 0.0611, 0.9289, 0.1864], ["Zr", 0.8516, 0.4047, 0.8608], ["O", 0.517, 0.2775, 0.9723], ["O", 0.2277, 0.6006, 0.9461], ["O", 0.7653, 0.9222, 0.0181], ["O", 0.8284, 0.0117, 0.6002], ["O", 0.718, 0.1233, 0.1089], ["N", 0.8234, 0.7713, 0.5982]]}, "run_times": ["r²SCAN and HSE06 on the channel's crystal in our DFT code (4 atoms): 11 s on 16 vCPUs (Intel Xeon).", "melt, quench and vibrations of the glass with PET-MAD, 6 runs (110 atoms): 1,999 to 2,077 s each on 4 vCPUs (AMD EPYC).", "r²SCAN relaxation of the glass in our DFT code, 6 runs (110 atoms): 209 to 580 s each on 16 vCPUs (Intel Xeon).", "levels of the glass in our DFT code, once with HSE06 and twice with dielectric-dependent PBE0, 6 runs (110 atoms): 206 to 447 s each on 16 vCPUs (AMD EPYC, Intel Xeon).", "melt and quench of the insulator on the channel with PET-MAD, 10 runs (293 atoms): 727 to 2,037 s each on 16 vCPUs (AMD EPYC, Intel Xeon).", "r²SCAN relaxation of the stack in our DFT code, 10 runs (383 atoms): 413 to 1,326 s each on 16 vCPUs (AMD EPYC, Intel Xeon)."]}